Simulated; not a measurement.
{"material": "amorphous Si₅₆Mg₄₄ oxynitride with 21% N", "nominal_atomic_percent": {"Mg": 18.24, "N": 12.29, "O": 46.24, "Si": 23.22}, "how_its_cells_were_made": "The learned potential PET-MAD-S 1.6 cooled 6 melts of about 98 atoms (starting temperature 3700 to 4000 K) at 81 to 88 K/ps, with its pressure corrected to DFT's, to 45% of their starting temperature, and then to 300 K in a few ps. VASP, in r²SCAN+rVV10 without spin, then relaxed each glass's atoms and volume at 0 K. Springs kept the hot anions from pairing. So fast a quench leaves more disorder than a real glass has, and the composition may really crystallise or unmix.", "cell": "Number 4 of 6. One cell's values scatter about the glass's.", "atoms_in_the_cell": {"Mg": 18, "N": 12, "O": 44, "Si": 22}, "structure": {"method": "A learned potential's quench, last relaxed in r²SCAN+rVV10 by our DFT code.", "cubic_cell_side_angstrom": 10.388, "positions_angstrom": {"Mg": [[9.75, 5.62, 7.3], [7.1, 5.6, 8.79], [7.26, 8.1, 6.3], [0.71, 2.21, 3.87], [8.31, 2.66, 8.62], [9.17, 9.64, 4.1], [6.27, 0.38, 10.2], [1.35, 8.2, 8.66], [6.3, 0.67, 6.44], [2.77, 6.48, 5.76], [4.08, 8.19, 0.79], [3.01, 4.88, 3.23], [1.96, 5.59, 0.14], [4.49, 9.35, 4.23], [0.57, 2.13, 0.7], [1.42, 10.12, 5.61], [5.05, 2.11, 1.74], [9.49, 10.26, 9.38]], "N": [[9.92, 1.1, 7.73], [0.54, 4.16, 0.74], [5.57, 9.44, 7.43], [4.21, 3.11, 3.52], [7.78, 2.03, 6.41], [10.37, 6.21, 9.44], [1.59, 1.47, 9.48], [4.36, 1.23, 10.09], [5.14, 5.8, 9.33], [0.28, 8.31, 4.4], [0.66, 6.74, 1.8], [8.89, 5.06, 2.39]], "O": [[3.64, 5.39, 1.28], [5.0, 0.83, 4.96], [5.17, 3.53, 0.29], [8.78, 10.12, 2.35], [2.15, 8.98, 2.78], [5.74, 7.93, 5.0], [2.41, 6.64, 3.86], [8.5, 7.25, 0.82], [1.29, 1.16, 2.2], [8.14, 9.92, 5.89], [6.11, 4.0, 5.58], [10.29, 3.56, 8.61], [2.75, 9.85, 0.58], [8.02, 4.58, 7.3], [9.0, 2.35, 2.72], [6.51, 2.08, 8.93], [3.37, 4.65, 5.94], [4.27, 3.09, 7.99], [10.11, 0.88, 5.02], [2.68, 5.08, 8.45], [3.72, 7.34, 7.39], [8.3, 4.4, 9.89], [2.96, 9.71, 8.39], [0.56, 8.88, 6.99], [8.95, 7.12, 6.22], [5.55, 8.8, 10.1], [7.12, 7.41, 8.18], [0.96, 6.4, 6.44], [6.38, 5.67, 1.26], [2.83, 7.24, 9.78], [2.33, 1.39, 4.77], [4.81, 8.07, 2.64], [9.15, 1.4, 0.28], [1.04, 4.21, 3.32], [6.71, 3.62, 3.1], [6.78, 1.25, 1.5], [3.81, 0.58, 2.76], [3.23, 9.2, 5.78], [7.28, 7.04, 3.18], [1.79, 2.86, 7.11], [0.13, 8.76, 10.15], [8.69, 3.97, 4.81], [5.05, 5.62, 3.78], [7.64, 9.83, 9.12]], "Si": [[1.3, 7.63, 3.23], [0.21, 5.02, 2.17], [9.9, 4.61, 9.86], [2.39, 0.01, 2.08], [3.97, 9.03, 7.22], [8.31, 3.74, 3.25], [5.48, 4.06, 4.1], [5.05, 5.15, 0.48], [0.77, 2.15, 8.18], [5.71, 7.14, 3.6], [3.73, 6.37, 8.72], [9.04, 0.9, 6.29], [0.05, 7.69, 5.96], [2.94, 0.48, 9.63], [7.64, 3.63, 6.04], [6.47, 8.76, 8.76], [7.78, 6.24, 1.86], [8.38, 1.11, 1.71], [3.03, 3.9, 7.29], [3.81, 1.61, 4.2], [5.04, 2.54, 9.31], [10.07, 7.32, 0.35]]}}, "density": {"method": "The volume that VASP's r²SCAN+rVV10 gave after the learned potential's quench.", "known_error": "It was 4% from the measured density (root mean square) in 45 oxide glasses and dense films.", "g_per_cm3": 2.85}, "thermal_conductivity": {"method": "Calculated by the harmonic theory of Allen and Feldman, in r²SCAN+rVV10 without spin, by our plane-wave PAW DFT code. That relaxed the cell's atoms again at its volume, to 0.003 eV/Å, and found its force constants by perturbation theory, at 500 eV and Γ. They were interpolated to 4×4×4 wavevectors, with the long-ranged forces of the Born charges. A mode's diffusivity sums its couplings to the others by the heat flux, and we gave that sum's delta function a Gaussian's standard deviation of 1.5 meV, which is four spacings of the lower half of the modes. The modes have Bose–Einstein statistics, and the structure is frozen at every temperature. Anharmonicity, the long free paths of sound waves, any electrons' heat and a film's interfaces are left out.", "known_error": "It usually reads low, and it failed its check on films. For about 55 bulk oxide glasses at room temperature, it gave a median 0.8 of the measured value, and 0.65 to 1.1 for eight in ten. About a quarter of those were measured as diffusivities, which we multiplied by our own heat capacities. For 19 oxide and nitride films the median was 0.8 too, but that range was 0.5 to 1.6, and it predicted the changes between one laboratory's films no better than assuming none. In–Zn and In–Ga–Zn oxides read 0.45 to 0.75, and no oxide of Hf or Zr could be checked. Other temperatures are nearly unchecked, and the cold values can be much lower still, as Si₃N₄'s was at 100 K.", "at_300_k_w_per_m_k": 1.15, "along_x_y_and_z_at_300_k_w_per_m_k": [1.12, 1.2, 1.13], "by_temperature_w_per_m_k": {"100 K": 0.517, "150 K": 0.769, "200 K": 0.943, "250 K": 1.06, "300 K": 1.15, "400 K": 1.26, "500 K": 1.33, "600 K": 1.37}}, "dielectric_response": {"method": "Perturbation theory in r²SCAN+rVV10 by our DFT code, on a shifted 2×2×2 mesh, with the ions' part from the harmonic modes at Γ. One soft mode can dominate that part in a cell.", "known_error": "These weren't themselves checked against measurements. In 356 oxide cells both constants were a median 2% above those of a method in VASP, whose static constant erred by about 25% against measured oxides. That one was 1.6 to 1.8 times too high for five of nine films with much La or Zr, and only 0.4 to 0.6 of the four highest measured constants, those of Nb₂O₅, SrTa₂O₆, LaLuO₃ and a bismuth borate.", "electronic_dielectric_constant": 2.84, "static_dielectric_constant": 8.83, "mean_born_charges_e": {"Mg": 2.06, "N": -2.13, "O": -1.8, "Si": 3.08}}, "run_times": ["r²SCAN+rVV10 relaxation, perturbation theory with a field and Allen–Feldman sums in our DFT code (96 atoms): 339 s on 16 vCPUs (AMD EPYC)."]}